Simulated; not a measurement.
{"formula": "AgIrS2", "space_group": "P2_1/m", "property": "Seebeck coefficient against doping and temperature", "of": {"carriers": "electrons"}, "method": {"name": "Boltzmann equation at a constant relaxation time, on HSE06's bands with spin–orbit coupling, as our own script fitted them to its levels and r²SCAN's", "program": "The DFT code and BoltzTraP2 26.3.1", "known_error": "In our only tests with gaps over 1 eV in r²SCAN, on three oxides and TiCoSb, whose gaps reach 2.2 eV, it fell short of all 14 measured coefficients, typically by a third."}, "notes": ["BoltzTraP2 interpolated the bands from 603 k-points that symmetry leaves distinct, and misses further points near the edges by about 1 meV.", "Each mass is that of one parabolic band with as many electrons and the same conductivity or Seebeck coefficient.", "The values without an axis are for grains of all orientations side by side. In so low a symmetry the axes are the conductivity's principal ones, which are found anew at each doping and temperature.", "While one sign of carrier conducts, the coefficient depends on how the relaxation time changes with energy, and not on its length. The second set of values has scattering in proportion to the density of states, which in doped crystals missed measurements by more, nearly always falling short, and sometimes had the wrong sign.", "The highest power factor is sought among the dopings of 10¹⁷ to 10²¹ per cm³ that give the coefficient the carriers' own sign, and leave the Fermi level within 0.5 eV of the gap.", "Doping only moves the Fermi level in the static crystal's bands, which is crude at 10²¹ per cm³. Phonon drag and polarons are left out, and whether the crystal can be so doped or so heated isn't calculated.", "The remaining notes are on the crystal's structure and ground state.", "r²SCAN puts Cu's and Ag's filled d levels too high, so such a compound's gap is typically 0.6 to 1.1 eV too narrow, and can close."], "caution": "Some of these results are doubtful; see the notes after them.", "structure": {"cell": {"a": 6.188, "b": 3.571, "c": 7.393, "beta": 106.18}, "sites": [["Ag", "2e", 0.2234, 0.25, 0.0012], ["Ir", "2e", 0.7499, 0.25, 0.4969], ["S", "2e", 0.1352, 0.25, 0.6661], ["S", "2e", 0.3588, 0.25, 0.3362]], "relaxed_in": "r²SCAN", "starting_structure": "a calculated one from the Alexandria database"}, "values": {"net_doping_per_cm3": [1e+18, 1e+19, 1e+20, 1e+21], "seebeck_coefficient_microvolt_per_K": {"300 K": [-526, -330, -149, -43], "600 K": [-622, -424, -233, -87], "900 K": [-681, -483, -289, -124]}, "seebeck_coefficient_with_scattering_by_density_of_states_microvolt_per_K": {"300 K": [-471, -276, -103, -14], "600 K": [-561, -363, -174, -35], "900 K": [-614, -416, -223, -63]}, "seebeck_coefficient_by_axis_microvolt_per_K": {"best conducting": {"300 K": [-526, -329, -149, -48], "600 K": [-620, -423, -232, -94], "900 K": [-677, -479, -296, -130]}, "second": {"300 K": [-525, -329, -149, -42], "600 K": [-625, -428, -238, -82], "900 K": [-687, -489, -285, -117]}, "third": {"300 K": [-529, -332, -150, -39], "600 K": [-619, -422, -230, -85], "900 K": [-679, -481, -287, -126]}}, "conductivity_over_relaxation_time_1e18_per_ohm_m_s": {"300 K": [0.073, 0.72, 7.0, 55], "600 K": [0.066, 0.66, 6.4, 52], "900 K": [0.059, 0.59, 5.8, 49]}, "conductivity_over_relaxation_time_by_axis_1e18_per_ohm_m_s": {"best conducting": {"300 K": [0.078, 0.78, 7.5, 59], "600 K": [0.07, 0.7, 6.8, 57], "900 K": [0.062, 0.62, 6.1, 54]}, "second": {"300 K": [0.074, 0.74, 7.1, 58], "600 K": [0.068, 0.68, 6.6, 55], "900 K": [0.062, 0.62, 6.1, 50]}, "third": {"300 K": [0.066, 0.66, 6.4, 46], "600 K": [0.06, 0.6, 5.8, 45], "900 K": [0.053, 0.53, 5.2, 43]}}, "undoped_seebeck_coefficient_microvolt_per_K": {"900 K": -461}, "undoped_seebeck_coefficient_with_scattering_by_density_of_states_microvolt_per_K": {"900 K": -797}, "undoped_seebeck_coefficient_by_axis_microvolt_per_K": {"best conducting": {"900 K": -357}, "second": {"900 K": -552}, "third": {"900 K": -492}}, "undoped_conductivity_over_relaxation_time_1e18_per_ohm_m_s": {"900 K": 0.00028}, "undoped_conductivity_over_relaxation_time_by_axis_1e18_per_ohm_m_s": {"best conducting": {"900 K": 0.00032}, "second": {"900 K": 0.00028}, "third": {"900 K": 0.00025}}, "undoped_carriers_of_each_sign_per_cm3": {"900 K": 3400000000000000.0}, "fermi_level_above_the_conduction_band_bottom_eV": {"300 K": [-0.09, -0.03, 0.05, 0.24], "600 K": [-0.25, -0.12, 0.01, 0.22], "900 K": [-0.42, -0.24, -0.06, 0.2]}, "conductivity_mass_in_electron_masses": {"300 K": [0.39, 0.39, 0.4, 0.52], "600 K": [0.43, 0.43, 0.44, 0.54], "900 K": [0.48, 0.48, 0.49, 0.57]}, "seebeck_mass_in_electron_masses": {"300 K": [1.3, 1.3, 1.3, 1.5], "600 K": [1.4, 1.4, 1.4, 1.5], "900 K": [1.4, 1.4, 1.4, 1.6]}, "highest_power_factor_over_relaxation_time_1e10_W_per_m_K2_s": {"300 K": 16, "600 K": 43, "900 K": 76}, "doping_at_that_power_factor_per_cm3": {"300 K": 1e+20, "600 K": 4e+20, "900 K": 8e+20}, "seebeck_coefficient_at_that_power_factor_microvolt_per_K": {"300 K": -129, "600 K": -135, "900 K": -140}, "gap_of_these_bands_eV": 1.82}, "ground_state": {"method": "r²SCAN", "program": "dft", "energy_above_hull_meV_per_atom": 0, "magnetic_order": "none"}, "notes_on_the_results": {"notes": ["The bands are r²SCAN's, corrected by a fit to HSE06's own levels at 44 k-points. Near the edges the fit misses a point that is left out of it by about 7 meV, on average.", "The bands have a gap of 1.82 eV, against a gap of 1.09 eV in r²SCAN with spin–orbit coupling.", "Within 0.3 eV of their bottom, the conduction bands have minima at a point near k = (0.3, 0.31, −0.4) (4 valleys) and at a point near k = (0.4, 0, −0.1) (2 valleys, 0.01 eV higher). Here k is in the reciprocal axes of the conventional cell. Valleys with a barrier of under 15 meV between them count as one.", "The undoped values hang on the gap, and the coefficient above all on the assumption that electrons and holes have the same relaxation time. At 900 K they hold only for a perfect crystal, since a real one's defects can outnumber so few carriers. At 900 K the coefficient can be tens of μV/K off, since the sums count no state over 18 kT from the Fermi level. At 300 and 600 K the gap is too wide for the sums to give them."]}, "run_times": {"this_property": ["r²SCAN+SOC single point with band energies, 8 runs (8 atoms, 60 k-points): from 8 s (bands at 12 k-points) to 22 s (bands at 150 k-points) on 16 vCPUs (AMD EPYC), summing to 2.1 min.", "Gaussian-process model of a hybrid's correction to the bands, 3 runs: 2 to 3 s each on 4 vCPUs, summing to 7 s.", "HSE06+SOC single point with band energies, 2 runs (8 atoms, 30 k-points, light settings): 62 s (bands at 14 k-points) and 67 s (bands at 18 k-points) on 16 vCPUs (AMD EPYC).", "BoltzTraP2, band interpolation and Boltzmann transport (8 atoms, 6 bands, 603 irreducible k-points): 6 s on 4 vCPUs (Intel Xeon).", "BoltzTraP2, band interpolation and search for valleys (8 atoms, 6 bands, 603 irreducible k-points): 5 s on 4 vCPUs (Intel Xeon).", "Together these used 69 vCPU-minutes."]}}